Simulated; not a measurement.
{"formula": "EuMgPb", "space_group": "Pnma", "property": "magnetic ordering temperature, exchange couplings and magnons", "method": {"name": "r²SCAN+U (U = 5.4 eV on Eu) linear response, with a classical Monte Carlo", "program": "The DFT code and UppASD 6.0.2"}, "notes": ["These values belong to the calculated collinear order, which may well not be the real one, and another order would have others.", "The spins are turned slightly, with all the electrons free to relax, and the energy is mapped on E = −Σ J e·e over pairs of unit vectors, so a positive J favours parallel spins.", "The model leaves out anisotropy, which can hold a collinear order against a small gain.", "The Curie–Weiss temperature is much rougher than an ordering temperature, and can have the wrong sign where couplings compete.", "A coupling's neighbours are the number of such pairs that an atom of its first site has, on average.", "The values leave out spin–orbit coupling.", "The remaining notes are on the crystal's structure and ground state.", "r²SCAN puts Eu's filled 4f levels too high, which narrows the gap of a compound of divalent Eu or closes it, and its volume can be 5% too small.", "r²SCAN can choose the wrong magnetic order in a metal."], "caution": "Some of these results are doubtful; see the notes after them.", "structure": {"cell": {"a": 8.039, "b": 4.851, "c": 8.963}, "sites": [["Eu", "4c", 0.0143, 0.25, 0.191], ["Mg", "4c", 0.1485, 0.25, 0.5661], ["Pb", "4c", 0.2697, 0.25, 0.8914]], "relaxed_in": "r²SCAN", "starting_structure": "a calculated one from the Materials Project"}, "values": {"curie_temperature_K": null, "mean_field_temperature_K": null, "curie_weiss_temperature_K": -29, "model_keeps_the_order": false, "magnon_bandwidth_meV": null, "mean_spins_with_what_they_induce_μB": {"Eu": 7.03}, "chief_couplings": [{"pair": "Eu–Eu", "distance_Å": 4.16, "neighbours": 2, "J_meV": 1.31}, {"pair": "Eu–Eu", "distance_Å": 4.2, "neighbours": 2, "J_meV": 0.57}, {"pair": "Eu–Eu", "distance_Å": 6.05, "neighbours": 2, "J_meV": 0.31}, {"pair": "Eu–Eu", "distance_Å": 6.35, "neighbours": 4, "J_meV": -0.9}, {"pair": "Eu–Eu", "distance_Å": 6.39, "neighbours": 4, "J_meV": -0.72}, {"pair": "Eu–Eu", "distance_Å": 6.63, "neighbours": 4, "J_meV": 0.49}, {"pair": "Eu–Eu", "distance_Å": 11.53, "neighbours": 2, "J_meV": -0.6}]}, "ground_state": {"method": "r²SCAN", "program": "dft", "energy_above_hull_meV_per_atom": 0, "magnetic_order": "ferromagnetic", "kind_of_order_is_decided_in_this_method": false}, "notes_on_the_results": {"notes": ["Europium's couplings are weak, so they can be sensitive to the PAW data, to the U, and to the orbitals on which that acts, which here are orthogonalised pseudo-atomic ones.", "In this calculation it is a metal.", "All of one atom's couplings add up to: Eu −7.42 meV. The model fades them out between 12 and 24 Å, and each sum is of the faded ones, though the chief couplings are given whole. Couplings that aren't listed change these sums markedly.", "Cooled in UppASD, the model ends in a spiral or canted state, 7.6 meV per spin below this order. In that state the Eu–Eu pairs at 6.35 Å that are parallel in this order have a mean cosine of +0.31, and the Eu–Eu pairs at 6.39 Å that are parallel in this order have a mean cosine of −0.81.", "In a classical Monte Carlo (UppASD) the cooled state orders at 20 K, against 30 K in mean field. Since that state isn't the collinear order that was calculated, neither of its temperatures is given as a value. Couplings from small turns may not hold so far from the calculated order, so they suggest only that turning some spins would lower it. In one direction its order has next to no stiffness, since its layers or chains are hardly coupled or since couplings cancel, and a lone layer or chain of such spins never quite orders. So the Monte Carlo's figure is only an estimate: the temperature at which the order spreads across the finite sample that was simulated, or across one of its layers. Whether and where the real crystal orders would depend on its anisotropy and on quantum fluctuations, which are left out.", "The response is on a k-mesh of 256 points, with a smearing of 0.1 eV.", "A metal's distant couplings converge slowly. In our test on 142 metals of up to 16 atoms, by the force theorem, a k-mesh 1.5 times as fine, with the couplings faded out by 36 Å, changed the mean-field temperature by a median 1%. It changed those stiffnesses and magnon speeds that we would give as values by a median 3%, and one in ten by over 14%, and it reversed the order's stability against small turns in 9 of the metals.", "The remaining notes are on the crystal's structure and ground state.", "The magnetic order is undecided, since the lowest states are too close to rank with confidence."]}, "run_times": {"this_property": ["r²SCAN+U single point (12 atoms, 54 k-points, spin-polarised, light settings): 27 s on 4 vCPUs (AMD EPYC).", "r²SCAN+U single point with exchange couplings (12 atoms, 256 k-points, spin-polarised): 28 min on 16 vCPUs (Intel Xeon).", "UppASD, classical Heisenberg Monte Carlo temperature scan with the model's ground state (4 spins and 1,312 couplings per cell, supercells of some thousands of spins): 9.3 min on 2 vCPUs (AMD EPYC).", "Together these used 7.7 vCPU-hours."]}}